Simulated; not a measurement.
{"formula": "LiIn2Br3", "space_group": "Pnma", "property": "relaxed structure and formation energy", "method": {"name": "r²SCAN+rVV10", "program": "dft"}, "notes": ["A learned potential took the relaxation's first steps, and DFT finished it. No distortion of lower symmetry was looked for, except any that an order of spins or orbitals brings, so the crystal may be unstable against one.", "The hull is built from a list of measured and predicted phases of these elements, in the same method. Most of those were relaxed by a learned potential and then loosely by DFT, which in a few left the potential's cell as it was.", "A label such as In1 counts that element's sites, in the structure's order.", "The formation energy is relative to bcc Li, fcc In and solid Br₂.", "Our list of phases has no other structure of this formula, so none was compared.", "The gap of a halide in r²SCAN+rVV10 is typically 25 to 35% too narrow, by our tests."], "values": {"formation_energy_eV_per_atom": -1.022, "energy_above_hull_meV_per_atom": 51, "cohesive_energy_eV_per_atom": 2.92, "band_gap_eV": 2.2, "gap_is_direct": false, "least_direct_gap_eV": 2.52, "density_g_per_cm3": 4.36, "volume_Å3_per_atom": 30.22, "magnetic_order": "none", "dimensions_of_bonding": 3, "is_polar": false, "nearest_neighbours_Å": {"Li–Br": 2.5, "In–Br": 3.16}, "neighbours": {"Li": "4 Br (1 at 2.50, 1 at 2.51 and 2 at 2.52 Å) [LiBr₄ tetrahedron, angles 104 to 114°]", "In1": "7 Br at 3.16 to 3.60 Å", "In2": "7 Br at 3.24 to 3.44 Å", "Br1": "1 Li at 2.51 Å and 5 In (2 at 3.24, 1 at 3.26 and 2 at 3.47 Å)", "Br2": "2 Li at 2.52 Å (114° apart) and 4 In (1 at 3.18, 2 at 3.42 and 1 at 3.60 Å)", "Br3": "1 Li at 2.50 Å and 5 In (2 at 3.16, 2 at 3.44 and 1 at 3.46 Å)"}, "shortest_distances_of_other_pairs_Å": {"Li–In": 3.73}, "lowest_mixture_of_other_formulas": [{"formula": "InBr", "space_group": "Cmcm", "share_of_atoms": 0.667, "formation_energy_eV_per_atom": -0.741, "structure_is_from": "the Materials Project"}, {"formula": "LiBr", "space_group": "Fm-3m", "share_of_atoms": 0.333, "formation_energy_eV_per_atom": -1.736, "structure_is_from": "the Materials Project"}], "energy_above_that_mixture_meV_per_atom": 51}, "structure": {"cell": {"a": 12.619, "b": 4.229, "c": 13.593}, "sites": [["Li", "4c", 0.2444, 0.25, 0.1978], ["In", "4c", -0.006, 0.25, 0.6715], ["In", "4c", 0.331, 0.25, 0.4827], ["Br", "4c", 0.0584, 0.25, 0.1316], ["Br", "4c", 0.2116, 0.25, 0.7893], ["Br", "4c", 0.3693, 0.25, 0.055]], "relaxed_in": "r²SCAN+rVV10", "before_relaxation": {"source": "a calculated one from the Alexandria database", "space_group": "Pnma", "cell": {"a": 12.923, "b": 4.372, "c": 13.725}, "sites": [["Li", "4c", 0.2435, 0.25, 0.2041], ["In", "4c", 0.0009, 0.25, 0.6764], ["In", "4c", 0.3291, 0.25, 0.4895], ["Br", "4c", 0.0603, 0.25, 0.1367], ["Br", "4c", 0.2177, 0.25, 0.7946], ["Br", "4c", 0.3633, 0.25, 0.0589]]}}, "notes_on_the_results": {"notes": ["Through its 4 Br, Li shares edges with 7 In, and corners with 2 Li (Li–Br–Li 114°) and 4 In. Through its 7 Br, In1 shares edges with 4 Li and 10 In, and corners with 1 Li and 6 In. Through its 7 Br, In2 shares faces with 2 In, edges with 3 Li and 8 In, and corners with 3 Li and 4 In.", "No moments survive from a start with parallel spins.", "The band gap is indirect, from a point near k = (0.17, 0, 0) to the zone-boundary point k = (0, 0.5, 0.5). The least direct gap lies at Γ. Here k is in the reciprocal axes of the conventional cell."], "on_the_method": {"known_error": "On compounds with a large volume per atom in our tests, it missed measured formation enthalpies by 0.06 eV per atom and volumes by 1.7% on average. Its competing phases and elements may have used any of our builds. Put on one zero, their energies agreed within 0.13 meV per atom in nine of ten, but about one magnetic run in fifty ended in another state."}}, "run_times": {"relaxation_and_ground_state": ["The learned potential PET-MAD, first guess at the structure, which DFT may not use (24 atoms): 19 s on 4 vCPUs (AMD EPYC).", "r²SCAN+rVV10 single point (24 atoms, 12 k-points, spin-polarised): 57 s on 4 vCPUs (Intel Xeon).", "r²SCAN+rVV10 relaxation, 2 runs (24 atoms): 16 s (81 k-points, 2 steps) and 22 s (12 k-points, 9 steps) on 16 vCPUs (Intel Xeon).", "r²SCAN+rVV10 single point with band energies, 3 runs (24 atoms, 12 k-points): from 12 s (bands at 17 k-points) to 26 s (bands at 47 k-points) on 16 vCPUs (Intel Xeon), summing to 52 s.", "Together these used 29 vCPU-minutes."]}}